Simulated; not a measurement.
{"property": "adsorption energy", "adsorbate": "aniline", "adsorbate_name": "aniline", "adsorbate_formula": "C6H7N", "surface": "bare amorphous HfO₂", "series": ["Adsorption of aniline on bare HfO₂, changing its form and face", "Adsorption of aniline on amorphous HfO₂, changing how the surface is ended"], "definition": "The energy of the slab with one adsorbate, less those of the relaxed clean slab and the free adsorbate, so that a negative one means binding. It has no zero-point, thermal or spin–orbit term.", "method": "Plane-wave PAW DFT, with a dipole correction and Gaussian smearing of 0.01 eV, extrapolated to none. r²SCAN+rVV10 relaxed the slabs at a cutoff of 570 eV with the Γ point. rev-vdW-DF2, RPBE-D3, HSE06-D3 and ωB97M-V are self-consistent single points on those structures, at 510 eV (570 for ωB97M-V). D3 is the dftd3 library's, with zero damping for RPBE and Becke–Johnson damping for HSE06. The free adsorbate is in a box, at Γ, relaxed from a conformer that the learned potential OrbMol chose. The DFT code's cutoffs are the middle of a smooth edge, and its single points have its search for lower electronic states. The slab's runs have no spin, and that with the adsorbate was tested for a magnetic state.", "slab": "The slab was cut from a glass that the learned potential PET-MAD-S 1.6 quenched from the melt, and that r²SCAN+rVV10 relaxed to zero stress. Its lower part is held, and carries three split water molecules. That potential placed the water, and annealed the slab, and r²SCAN+rVV10 then chose among several forms. Its cell has 59 O, 28 Hf and 6 H, and one adsorbate on one side, which is 0.84 per nm².", "search": "The learned potential PET-MAD with D3 and another learned potential proposed poses from 240 starts and 64 further moves. DFT took a few steps in 10 trials, and went on to relax 3. The search was for the whole molecule, and didn't look for its reactions, whose products may lie much lower. Starts were put in contact, so a barrier may lie between the gas and a structure here.", "known_errors": "Against 25 measured energies of small molecules on bare MgO, TiO₂ and ZnO, r²SCAN+rVV10 passed our check. It missed them by 0.12 eV on average (20% of their mean), always binding too strongly, and changes between like cases by 0.08 eV (23%). The other methods' errors in the energies were 9% in rev-vdW-DF2, 17% in RPBE-D3, 24% in HSE06-D3 and 19% in ωB97M-V. None of those faces was a glass, so this case counts as unchecked. In 76 adsorptions of molecules on silicon and, less often, its oxide and nitride, mostly weak ones, the mean differences from our values corrected to CCSD(T) were 8% (0.05 eV) for r²SCAN+rVV10, 10% for rev-vdW-DF2, 12% for ωB97M-V, 15% for RPBE-D3 and 17% for HSE06-D3. In 70 random cases, two searches that were at least as thorough as this one differed by over 0.05 eV in five (by up to 1.2 eV, or about 50%), and in a sixth only one of them found a minimum with the molecule whole. So a lower structure is missed in a few per cent or more. In 25 cases, 1.3 to 2 times the area moved the energy by 0.02 eV on average (1%), and 0.19 at most. In 27 cases on nine crystalline faces, a slab half as thick again moved it by 0.01 eV on average (1%) and 0.08 at most, but on rutile TiO₂(110) the thickness moved it by up to 0.3 eV (12%). ", "notes": ["This is one patch of 1.2 nm² of one glass, whose sites differ from each other and from other patches'."], "adsorption_energy_eV": {"r²SCAN+rVV10": -2.13, "rev-vdW-DF2": -1.85, "RPBE-D3": -1.92, "HSE06-D3": -2.3, "ωB97M-V": -2.27}, "agreement": "The 5 functionals agree on the sign. They span 0.45 eV, or 21% of r²SCAN+rVV10's value.", "log10_of_the_desorption_rate_per_s": {"about": "Only an estimate, which takes the binding energy for the barrier. Its prefactor of 1e16 per second is assumed, and could be off by two or three powers of ten. Each 0.1 eV of error in the energy is about another, and r²SCAN+rVV10 mostly binds too strongly, so the true rate is probably higher, and may lie outside the range. A reaction may come first.", "150 °C": {"r²SCAN+rVV10": -9, "range_over_the_functionals": [-11, -6]}, "300 °C": {"r²SCAN+rVV10": -3, "range_over_the_functionals": [-4, 0]}}, "in_r²SCAN+rVV10": {"geometry": {"about": "A bond here is a distance within 0.4 Å of the sum of two covalent radii, or 0.3 Å with H.", "binding": "Its N is bonded to 1 Hf of the surface. It donates 1 hydrogen bond.", "bonds_to_the_surface": {"adsorbate N (which had bonds to 1 C and 2 H) to surface Hf (which had bonds to 6 O)": {"ang": [2.35], "bond_index_ICOBI": [0.37]}}, "hydrogen_bonds_ang": [{"adsorbate N–H···O": 2.26}], "height_of_its_lowest_N_over_the_outermost_O_ang": 0.18, "its_most_changed_bonds_free_and_adsorbed_ang": {"C–N": [[1.39, 1.44]], "N–H": [[1.007, 1.025], [1.007, 1.016]]}, "angles_free_and_adsorbed_deg": {"at its bonded N": [[112.3, 115.4, 115.4], [107.8, 110.9, 113.7]]}, "largest_move_in_the_slab_but_for_H_ang": {"O": 0.32}, "shortest_distance_to_its_periodic_images_ang": 5.48}, "parts_of_the_energy_eV": {"straining_the_slab": 0.3, "straining_the_adsorbate": 0.07, "between_its_periodic_images_without_the_slab": 0.0, "joining_the_two_in_those_shapes": -2.5}, "rVV10's_term_within_the_whole_eV": -0.55, "bader_charges_e": {"net_on_the_adsorbate's_atoms": 0.09, "at_its_closest_bonds_before_and_after": {"adsorbate N (which had bonds to 1 C and 2 H)": [-1.15, -1.2], "surface Hf (which had bonds to 6 O)": [2.65, 2.66]}}, "dipole_of_the_free_adsorbate_debye": 1.7, "shift_of_the_vacuum_level_on_adsorption_eV": -0.58, "other_relaxed_structures": [{"binding": "Its N is bonded to 1 Hf of the surface. It donates 1 hydrogen bond.", "closest_bonds": ["adsorbate N (which had bonds to 1 C and 2 H) to surface Hf (which had bonds to 6 O), 2.35 Å"], "energy_from_the_same_zero_eV": -2.1}, {"binding": "Its N is bonded to 1 Hf of the surface; 1 of its C is bonded to 1 Hf of the surface.", "closest_bonds": ["adsorbate N (which had bonds to 1 C and 2 H) to surface Hf (which had bonds to 6 O), 2.56 Å", "adsorbate C (which had bonds to 2 C and 1 H) to surface Hf (which had bonds to 6 O), 2.87 Å"], "energy_from_the_same_zero_eV": -1.53}], "structure": {"about": "In Å, from the slab's nearest atom, with z along the outward normal.", "cell_ang": [[11.045, 0.0, 0.0], [-0.301, 10.819, 0.0], [0.0, 0.0, 32.0]], "adsorbate": ["N -1.59 2.69 0.73", "C -2.98 2.57 1.09", "C -3.76 3.70 1.32", "C -5.12 3.57 1.55", "C -5.71 2.31 1.58", "C -4.92 1.18 1.40", "C -3.56 1.30 1.14", "H -1.08 3.37 1.29", "H -1.11 1.79 0.81", "H -3.30 4.68 1.30", "H -5.73 4.45 1.72", "H -6.77 2.20 1.76", "H -5.36 0.19 1.47", "H -2.94 0.43 0.97"], "nearest_atoms_of_the_slab": ["O 0.00 0.00 0.00", "Hf -1.49 3.19 -1.57", "O -2.37 4.99 -0.93", "O 1.32 2.91 0.55", "O -1.82 1.18 -1.64", "O -4.39 -0.41 -1.26", "O -7.77 0.11 0.01", "Hf 1.63 1.14 -0.38", "Hf -6.43 -0.06 -1.39", "O -8.00 5.70 -0.26", "O 0.20 5.53 -0.97", "O 0.42 3.01 -2.01", "O -1.97 -2.36 -0.75", "O -4.78 6.74 -1.04", "Hf -4.01 5.10 -2.11", "O -8.09 2.46 -1.49", "Hf -0.69 -0.64 -1.78", "O -3.42 3.09 -2.49", "Hf 1.76 4.25 -0.84", "O -5.98 4.68 -2.00", "Hf -3.66 1.00 -2.68", "O -5.63 1.63 -2.28"]}}, "orbital_levels_from_the_vacuum_eV": {"about": "A thin slab's edges differ from a thick crystal's, and may be those of either face. An empty level within 1.2 eV of the vacuum is left out.", "r²SCAN+rVV10": {"clean_slab_over_the_whole_zone": {"highest_filled": -7.07, "lowest_empty": -2.8}, "free_adsorbate": {"highest_filled": -5.13}, "with_the_adsorbate_on_the_mesh": {"highest_filled": -6.55, "lowest_empty": -2.3, "shares_of_those_on_the_adsorbate": [0.06, 0.02]}}, "HSE06": {"clean_slab_over_the_whole_zone": {"highest_filled": -7.76, "lowest_empty": -2.43}, "free_adsorbate": {"highest_filled": -5.62}, "with_the_adsorbate_on_the_mesh": {"highest_filled": -7.02, "lowest_empty": -1.94, "shares_of_those_on_the_adsorbate": [0.92, 0.04]}}}, "runs_below": "They are those on the slab with its adsorbate, and any that ran out of memory. The references' had like inputs, and are left out with their warnings. The first steps were stopped after six on purpose, which the DFT code can call a failure.", "run_times": ["relaxations with a learned potential, and not DFT (107 atoms): 42 s on one shared H100.", "search for poses with the learned potential PET-MAD-S 1.6.0 and D3 (107 atoms): 1,771 s on 16 vCPUs (AMD EPYC).", "r²SCAN+rVV10 first steps from several poses in the DFT code, 3 runs (107 atoms): 209 to 524 s each on 8 vCPUs (AMD EPYC, Intel Xeon).", "r²SCAN+rVV10 relaxation, 3 runs (107 atoms): 174 to 743 s each on 8 vCPUs (AMD EPYC, Intel Xeon).", "r²SCAN+rVV10 single point, 3 runs (107 atoms): 520 to 818 s each on 8 vCPUs (AMD EPYC, Intel Xeon).", "rev-vdW-DF2 and RPBE single points (107 atoms): 100 s on 8 vCPUs (Intel Xeon).", "HSE06 single point (107 atoms): 1,063 s on 8 vCPUs (Intel Xeon).", "run in the DFT code that needed more memory: 870 s on 8 vCPUs (AMD EPYC).", "ωB97M-V single point (107 atoms): 1,918 s on 16 vCPUs (Intel Xeon)."]}